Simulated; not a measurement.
{"formula": "Hf2Pt3", "space_group": "Cmcm", "property": "electric field gradients and quadrupole couplings", "method": {"name": "r²SCAN", "program": "dft", "known_error": "These runs use's own PAW data, which differ from the ground state's."}, "notes": ["The gradients are for atoms at rest. Vzz is the tensor's principal value of largest size. A coupling is the size of eQVzz/h, for the isotope's tabulated quadrupole moment Q (Stone, IAEA, INDC(NDS)-0833, 2021). A site's number counts its element's sites in the structure's order.", "Spin–orbit coupling is left out, which can move the gradients at and beside Hf and Pt. In our tests it moved some heavy elements' by next to nothing, and Bi's in Bi₂Se₃ by over half."], "caution": "Some of these results are doubtful; see the notes after them.", "values": {"sites": {"Hf": {"Vzz_1e21_V_per_m2": 6.61, "asymmetry": 0.27, "isotope": "177Hf", "quadrupole_coupling_size_MHz": 539, "highest_NQR_line_MHz": 115}, "Pt1": {"Vzz_1e21_V_per_m2": -13.9, "asymmetry": 0.27, "Vzz_axis": "along a (towards a neighbouring Pt)"}, "Pt2": {"Vzz_1e21_V_per_m2": -20.6, "asymmetry": 0.02, "Vzz_axis": "along a (along its bonds to Hf and Pt)"}}}, "structure": {"cell": {"a": 14.671, "b": 4.915, "c": 4.881}, "sites": [["Hf", "8g", 0.1106, 0.2391, 0.25], ["Pt", "4c", 0, 0.7147, 0.25], ["Pt", "8g", 0.1946, 0.7351, 0.25]], "relaxed_in": "r²SCAN", "starting_structure": "a calculated one from the Open Quantum Materials Database"}, "ground_state": {"method": "r²SCAN", "program": "dft", "energy_above_hull_meV_per_atom": 14, "magnetic_order": "none"}, "notes_on_the_results": {"notes": ["By Löwdin's projections in the DFT code, Pt1's d orbitals hold 8.93 electrons, and dxy + dx²−y² − (dxz + dyz)/2 − dz² is +0.07, with z along the axis of Vzz; Pt2's d orbitals hold 8.94 electrons, and dxy + dx²−y² − (dxz + dyz)/2 − dz² is +0.05, with z along the axis of Vzz. These counts move charge from anions to cations, so they compare only between sites with like neighbours, and to about 0.03 electron. A positive imbalance makes Vzz more positive, but uneven p orbitals, which aren't counted, often outweigh it.", "The gradient at Pt1 and Pt2 is what is left of large parts that cancel.", "At Hf, a coarser mesh of k-points may change the gradient by up to a quarter, or by 0.04 × 10²¹ V/m² where it is small.", "We haven't compared a gradient at Pt1 and Pt2 with measurement, so the known error doesn't cover it."]}, "run_times": {"this_property": ["r²SCAN single point with electric field gradients (10 atoms, 2,304 k-points): 86 s on 16 vCPUs (Intel Xeon).", "r²SCAN single point with electric field gradients on a coarser k-mesh as a check (10 atoms, 972 k-points): 87 s on 4 vCPUs (Intel Xeon).", "r²SCAN single point (10 atoms, 480 k-points): 77 s on 4 vCPUs (Intel Xeon).", "Together these used 34 vCPU-minutes."]}}